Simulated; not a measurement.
{"formula": "RbNiPuSe3", "space_group": "P2_1/m", "property": "electric field gradients and quadrupole couplings", "method": {"name": "r²SCAN+rVV10", "program": "our DFT code", "known_error": "In our tests on 74 crystals, none a known magnet or with a U, 83 quadrupole couplings lay typically 10% from the measured ones, but small ones can be far off, and in four salts with nearly degenerate d orbitals Fe's Mössbauer splittings were mostly 1.6 to 3 times too large."}, "notes": ["The gradients are for atoms at rest. Vzz is the tensor's principal value of largest size. A coupling is the size of eQVzz/h, for the isotope's tabulated quadrupole moment Q (Stone, IAEA, INDC(NDS)-0833, 2021). A site's number counts its element's sites in the structure's order.", "Spin–orbit coupling is left out, which can move the gradients at and beside Pu. In our tests it moved some heavy elements' by next to nothing, and Bi's in Bi₂Se₃ by over half.", "The gradient at Ni is less sure than the known error says. In our repeats of gradients over 0.3 × 10²¹ V/m² that passed our other checks, our DFT code's and VASP's sizes differed by over a quarter at 17 of 48 sites of Ni and 12 of 44 of Ir, against 4% of all others.", "The gradients are those of the magnetic state, whose order, uneven filling of the orbitals or slight distortion can give a site a gradient or an asymmetry that the structure's symmetry forbids. Where it makes a site's atoms differ, the largest is given. An NQR line leaves out the hyperfine field of that order, which would split it.", "The remaining notes are on the crystal's structure and ground state.", "A partly filled 5f shell has several states in r²SCAN, and a calculation can end in one that is up to 0.1 eV per atom above the lowest, with another gap and another ranking of the magnetic orders.", "r²SCAN puts the filled 5f levels of plutonium too high and the empty ones too low, which can close a gap.", "Without a U, r²SCAN+rVV10 can turn an insulating sulfide or selenide with moments into a metal, as r²SCAN did GaV₄S₈ in our tests, though most such metals had no gap in HSE06 either.", "r²SCAN+rVV10 can give a metal moments that are too large, or that the real one lacks, and can choose the wrong order."], "caution": "Some of these results are doubtful; see the notes after them.", "values": {"sites": {"Rb": {"Vzz_1e21_V_per_m2": -2.5, "asymmetry": 0.19, "Vzz_axis": "at 37° to its shortest bond (to Se)", "isotope": "87Rb", "quadrupole_coupling_size_MHz": 8.07, "highest_NQR_line_MHz": 4.06}, "Ni": {"Vzz_1e21_V_per_m2": 4.44, "asymmetry": 0.08, "isotope": "61Ni", "quadrupole_coupling_size_MHz": 17.4, "highest_NQR_line_MHz": 8.71}, "Pu": {"Vzz_1e21_V_per_m2": null}, "Se1": {"Vzz_1e21_V_per_m2": 11.8, "asymmetry": 0.22}, "Se2": {"Vzz_1e21_V_per_m2": 1.7, "asymmetry": 0.36}, "Se3": {"Vzz_1e21_V_per_m2": -9.42, "asymmetry": 0.43}}}, "structure": {"cell": {"a": 9.277, "b": 4.131, "c": 9.503, "beta": 108.81}, "sites": [["Rb", "2e", 0.2012, 0.25, 0.2388], ["Ni", "2e", 0.0782, 0.25, 0.5874], ["Pu", "2e", 0.6762, 0.25, 0.1556], ["Se", "2e", 0.1169, 0.25, 0.8511], ["Se", "2e", 0.5374, 0.25, 0.8368], ["Se", "2e", 0.8114, 0.25, 0.4698]], "relaxed_in": "r²SCAN+rVV10", "starting_structure": "a calculated one from the Alexandria database"}, "ground_state": {"method": "r²SCAN+rVV10", "program": "our DFT code", "energy_above_hull_meV_per_atom": 46, "magnetic_order": "antiferromagnetic", "kind_of_order_is_decided_in_this_method": false}, "notes_on_the_results": {"notes": ["In 10²¹ V/m², Vzz comes out as −6.22 (asymmetry 0.56) at Pu. That isn't given as a value, since the f shell may be partly filled, and this calculation can't be relied on for which of its orbitals are filled.", "At Ni, Se1, Se2 and Se3, a coarser mesh of k-points may change the gradient by up to a quarter, or by 0.04 × 10²¹ V/m² where it is small.", "The remaining notes are on the crystal's structure and ground state.", "The ground state's moments on plutonium are the spins alone, without the orbital moments that spin–orbit coupling brings. The real moments on plutonium, and their order, may be quite different, or they may vanish.", "The magnetic order is undecided, since the lowest states are too close to rank with confidence."]}, "run_times": {"this_property": ["Our DFT code, r²SCAN+rVV10 single point with electric field gradients, 2 runs (24 atoms, spin-polarised): 10 min (144 k-points) and 16 min (264 k-points) on 16 vCPUs (Intel Xeon)."]}}